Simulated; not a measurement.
{"title": "HCl splitting its H–Cl bond, from starts over Hf and O, on bare monoclinic HfO₂(-111)", "sort": "an etchant's dissociation", "process": "chemical etching, by neutral molecules or atoms in a vacuum, with no ions, light or solvent", "equation": "the surface + HCl(g) → Cl (on 1 Hf) + H (on 1 O)", "notation": "A star marks an atom that is bound to the rest of the solid, a dot a dangling bond, and (g) one molecule or atom in the gas.", "surface": "bare monoclinic HfO₂(-111).", "molecules": ["HCl, hydrogen chloride"], "series": [{"series": "A molecule parts over two of the surface's atoms (the proton's relay: none; the surface: bare monoclinic HfO₂(-111); the atoms to which its halves are drawn: Hf and O)", "what_changes": "the etchant", "here": "HCl"}, {"series": "A molecule parts over two of the surface's atoms (the etchant: HCl; the proton's relay: none; the atoms to which its halves are drawn: a cation and O)", "what_changes": "the surface and its site", "here": "bare monoclinic HfO₂(-111); Hf and O"}, {"series": "A molecule parts over two of the surface's atoms (the etchant: HCl; the proton's relay: none; the surface: bare monoclinic HfO₂(-111); the atoms to which its halves are drawn: Hf and O; the earlier steps' gas: HCl)", "what_changes": "the number of earlier steps on that atom", "here": "0"}], "method": {"slab": "The slab was cut from the bulk crystal, with 3 trilayers, of which the lowest is held. Its back is bare and relaxed. For this record DFT relaxed all but the 36 held atoms of the slab's 108 (Hf₃₆O₇₂), in a periodic cell of 11.87 by 12.09 Å at 114° (1.31 nm²) that is 25 Å high.", "dft": "Plane-wave PAW DFT, with a cutoff of 540 eV (around which the plane waves fade out), the Γ point alone, Gaussian smearing of 0.01 eV and a dipole correction. Each gas is one molecule in a box, at the same cutoff. Structures were converged on r²SCAN+rVV10's own forces, to 0.03 eV/Å unless a doubt says otherwise, by our optimiser, in which a learned potential only chooses the next point. Each energy is then a single point with a search for lower electronic states, magnetic ones included. The values in HSE06-D3(BJ), rev-vdW-DF2, RPBE and ωB97M-V are such single points on r²SCAN+rVV10's structures, and not those methods' own minima or saddles. RPBE has no dispersion term, so can put a state that dispersion binds, as it does a large adsorbed molecule, far too high.", "search": "Paths were searched with the potential PET-MAD (PET-MAD-S 1.6, learned from r²SCAN without spin), with D3(BJ) added. From 15 choices of reacting atoms it relaxed 80 poses with the bonds half made, tried to climb from 15 of them to saddles, and drove the bonds from 10 other starts, and found 10 paths, repeats included. The choices were of these sorts: over two bonded atoms; over two atoms that aren't bonded. One of the lowest paths was then tried in DFT. A lower path, or another reaction altogether, may exist. Any barrier between the gas and the path's start wasn't searched for in DFT. Beside those counts, a second search from 40 new starts, with another learned potential, offered DFT no further path.", "zero_point_terms": "They are harmonic, from the vibrations of 12 atoms at and around the reacting bonds, with all the others held."}, "known_errors": ["This sort of step hasn't been checked against measurements. Where 17 saddles from the same search were set against experiments, mostly for small molecules on silicon and metals, r²SCAN+rVV10's energy from the gas was off by 0.38 eV on average (70% of their mean size), and too low in 16.", "In a random 44 steps with a whole barrier, a harder search from another seed moved that by a mean 0.04 eV (3%), and lowered no highest saddle by over 0.05 eV, but in two it found only a barrier 0.3 or 0.5 eV (5 or 48%) higher. Of eight with a partial or stray path, it lowered one by 1.05 eV (75% of those barriers' mean). Of 11 with no barrier, it gave a saddle in one. ", "Energies are electronic ones, extrapolated to no smearing, with no zero-point, thermal or entropy terms and no spin–orbit coupling. They hold for this slab and coverage, and the slab's size wasn't varied for this case."], "reacting_bonds": {"mechanism_searched": "The molecule's Cl is drawn towards Hf, but may end elsewhere. Its H is drawn towards O, but may end elsewhere.", "site_and_mechanism": "over two atoms that aren't bonded", "bonds_to_break": ["Cl109–H110"], "pairs_that_the_search_drew_together": ["Hf88–Cl109", "O106–H110"]}, "outcome": "No barrier was found along this path. DFT followed it downhill to the reacted state. It starts 0.29 eV below the reactants apart, with the gas's nearest atom 2.5 Å from one of the surface's.", "values": [{"quantity": "barrier from the path's start to its end", "definition": "No saddle was found, in r²SCAN+rVV10. The other methods didn't test that.", "eV": {"r²SCAN+rVV10": 0.0}}, {"quantity": "reaction energy", "definition": "The energy of the path's end less that of the reactants apart. It's negative where the step releases energy. The product is the minimum in which this path ends, and may not be the lowest.", "eV": {"r²SCAN+rVV10": -2.16, "HSE06-D3(BJ)": -2.22, "rev-vdW-DF2": -1.88, "RPBE": -1.29, "ωB97M-V": -2.22}, "agreement": "The slab's 4 methods with dispersion agree on the sign, and span 0.34 eV, or 16% of r²SCAN+rVV10's value. RPBE, without dispersion, has the same sign as r²SCAN+rVV10.", "zero_point_term_to_add_eV": {"r²SCAN+rVV10": 0.15}}], "notes": ["A separate search over sites and conformers found no product of this equation alone that lies more than 0.05 eV below this path's."], "states": {"about": "All of these are r²SCAN+rVV10's, unless a key names another method. An atom's number is its place in the cell, and a bonded neighbour is any atom within about 1.3 times the sum of the covalent radii, which at a saddle can be a mere contact. Energies count from the surface before the step, with any arriving gas far away. Stiff vibrations are the harmonic ones above 1300 cm⁻¹, of the atoms around the reacting bonds alone. A slab's gap and edges are those of the whole thin slab at its k-points, surface states and underside included, so they aren't the material's own. Where a molecule has no bound empty level, its LUMO is a state of its box. The dipole is the whole cell's, and is positive where its positive end is on top.", "in_order": [{"state": "the surface before the step", "is": "a minimum", "bonded_neighbours_Å": {"Hf88": "O96 2.05, O67 2.09, O77 2.10, O101 2.11, O79 2.11, O86 2.13", "O106": "Hf82 1.97, Hf99 1.97"}, "bader_charges_e": {"Hf88": 2.69, "O106": -1.25}, "gap_eV": {"r²SCAN+rVV10": 4.56, "HSE06-D3(BJ)": 5.67}, "band_edges_from_the_vacuum_eV": {"r²SCAN+rVV10": {"highest_filled": -6.86, "lowest_empty": -2.3}, "HSE06-D3(BJ)": {"highest_filled": -7.54, "lowest_empty": -1.87}}, "dipole_e_Å": 0.0}, {"state": "the arriving gas", "is": "a molecule of HCl", "lengths_Å": {"Cl109–H110": 1.28}, "stiff_vibrations_per_cm": [2974], "bonded_neighbours_Å": {"Cl109": "H110 1.28", "H110": "Cl109 1.28"}, "bader_charges_e": {"Cl109": -0.29, "H110": 0.29}, "homo_lumo_gap_eV": {"r²SCAN+rVV10": 7.77, "HSE06-D3(BJ)": 8.29}}, {"state": "the path's start", "is": "no minimum, but the point from which DFT's free relaxation began, as the potential's search placed it", "energy_eV": -0.29, "lengths_Å": {"Cl109–H110": 1.29, "Hf88–Cl109": 4.61, "O106–H110": 2.52}}, {"state": "the path's end", "is": "a minimum", "energy_eV": -2.16, "lengths_Å": {"Cl109–H110": 2.34, "Hf88–Cl109": 2.48, "O106–H110": 0.97}, "stiff_vibrations_per_cm": [3580], "bonded_neighbours_Å": {"Hf88": "O96 2.10, O79 2.13, O77 2.13, O86 2.14, O101 2.17, O67 2.27, Cl109 2.48", "O106": "H110 0.97, Hf99 2.13, Hf82 2.19", "Cl109": "Hf88 2.48", "H110": "O106 0.97"}, "bader_charges_e": {"Hf88": 2.69, "O106": -1.31, "Cl109": -0.72, "H110": 0.61, "sum over the atoms from the gas": -0.11}, "gap_eV": {"r²SCAN+rVV10": 4.55, "HSE06-D3(BJ)": 5.64}, "dipole_e_Å": -0.22}]}, "structures": {"about": "Positions in Å of the reacting groups and the atoms that hold them, with the vacuum along +z. The minima and saddles are r²SCAN+rVV10's. The slab is periodic in its plane, so two bonded atoms may be printed a cell apart.", "the path's start": "O67 1.62 5.60 11.28; O77 3.22 7.25 12.62; O79 2.43 3.68 12.84; Hf82 1.41 1.78 13.36; O86 0.88 7.47 13.65; Hf88 2.01 5.68 13.34; O96 0.09 5.15 13.82; Hf99 -1.19 3.47 13.88; O101 3.88 5.28 14.22; O106 0.34 2.62 14.80; Cl109 1.60 4.50 17.77; H110 1.14 3.59 16.99", "the path's end": "O67 1.63 5.59 11.26; O77 3.19 7.22 12.67; O79 2.40 3.67 12.86; Hf82 1.50 1.71 13.24; O86 0.84 7.46 13.58; Hf88 2.01 5.66 13.50; O96 -0.01 5.07 13.51; Hf99 -1.27 3.50 13.78; O101 4.06 5.23 14.05; O106 0.38 2.67 14.85; Cl109 1.73 5.41 15.95; H110 0.87 3.30 15.41"}, "run_times": ["search for the step's paths with the learned potential PET-MAD and D3(BJ) (110 atoms): 1,187 s on 16 vCPUs (AMD EPYC).", "starts for a second search with the learned potential PET-MAD and D3(BJ) (110 atoms): 370 s on 8 vCPUs (AMD EPYC).", "searches for saddles and their ends with a learned potential, and not DFT (110 atoms): 22 s on one shared H100.", "r²SCAN+rVV10 relaxation, with the learned potential PET-MAD choosing the steps, 4 runs (108 to 110 atoms): 38 to 127 s each on 16 vCPUs (AMD EPYC, Intel Xeon).", "r²SCAN+rVV10 single point, with a search for lower electronic states, 6 runs (108 to 110 atoms): 87 to 172 s each on 16 vCPUs (AMD EPYC, Intel Xeon).", "r²SCAN+rVV10 relaxation of a molecule in the DFT code, with the learned potential PET-MAD choosing the steps (2 atoms): 11 s on 8 vCPUs (AMD EPYC).", "r²SCAN+rVV10 single point of a molecule in the DFT code, with a search for lower electronic states (2 atoms): 15 s on 8 vCPUs (AMD EPYC).", "r²SCAN+rVV10 search for saddles and their ends in the DFT code, with the learned potential PET-MAD choosing the steps (110 atoms): 130 s on 16 vCPUs (AMD EPYC).", "search for the lowest product with the learned potential PET-MAD and D3(BJ) (110 atoms): 407 s on 16 vCPUs (AMD EPYC).", "rev-vdW-DF2 single point of a molecule in the DFT code, with a search for lower electronic states (2 atoms): 12 s on 8 vCPUs (AMD EPYC).", "RPBE single point of a molecule in the DFT code, with a search for lower electronic states (2 atoms): 6 s on 8 vCPUs (AMD EPYC).", "HSE06-D3(BJ) single point of a molecule in the DFT code, with a search for lower electronic states (2 atoms): 14 s on 8 vCPUs (AMD EPYC).", "ωB97M-V single point of a molecule in the DFT code, with a search for lower electronic states (2 atoms): 33 s on 8 vCPUs (AMD EPYC).", "rev-vdW-DF2 single point, with a search for lower electronic states, 2 runs (108 to 110 atoms): 42 to 55 s each on 16 vCPUs (AMD EPYC).", "RPBE single point, with a search for lower electronic states, 2 runs (108 to 110 atoms): 33 to 34 s each on 16 vCPUs (AMD EPYC).", "HSE06-D3(BJ) single point, with a search for lower electronic states, 2 runs (108 to 110 atoms): 18 to 22 s each on one H200.", "ωB97M-V single point, with a search for lower electronic states, 2 runs (108 to 110 atoms): 49 to 55 s each on one H200.", "r²SCAN+rVV10 force constants by finite differences in the DFT code, 2 runs (108 to 110 atoms): 425 to 550 s each on 16 vCPUs (AMD EPYC).", "r²SCAN+rVV10 force constants by finite differences in the DFT code (2 atoms): 27 s on 8 vCPUs (AMD EPYC)."]}